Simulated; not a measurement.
{"formula": "RbTlPdBr4", "space_group": "Pmmm", "property": "band gap under pressure", "method": {"name": "r²SCAN+rVV10, from cells of slightly less and more volume with the shape and atoms relaxed, at 0 K", "program": "dft", "known_error": "In our tests of r²SCAN on nine mostly stiff crystals without moments, the gap's dE/d ln V was on average 1.0 eV from the measured one and its dE/dP 7 meV per GPa, though a soft crystal's error per GPa can be many times that."}, "notes": ["The slopes leave out spin–orbit coupling, which can change them.", "The remaining notes are on the crystal's structure and ground state.", "In our tests on compounds of Rh, Ir, Pd, Pt or Au with oxygen or a halogen, the gap in r²SCAN+rVV10 was typically 30 to 50% narrower than HSE06's, which may itself be too wide."], "values": {"gap_slope_with_pressure_meV_per_GPa": -158, "gap_slope_with_log_volume_eV": 2.48, "least_direct_gap_slope_with_log_volume_eV": 2.45, "hydrostatic_bulk_modulus_GPa": 15.7}, "structure": {"cell": {"a": 4.358, "b": 7.386, "c": 7.533}, "sites": [["Rb", "1a", 0, 0, 0], ["Tl", "1g", 0, 0.5, 0.5], ["Pd", "1d", 0.5, 0, 0.5], ["Br", "4v", 0.5, 0.236, 0.2704]], "relaxed_in": "r²SCAN+rVV10", "starting_structure": "a calculated one from the Open Quantum Materials Database"}, "ground_state": {"method": "r²SCAN+rVV10", "program": "dft", "energy_above_hull_meV_per_atom": 15, "band_gap_eV": 1.25, "band_gap_with_spin_orbit_eV": 1.16, "magnetic_order": "none"}, "notes_on_the_results": {"notes": ["With 2% less and more volume (steps of 0.02 in ln V), and the shape and atoms relaxed, the pressure changes by +0.33 and −0.30 GPa, which is a bulk modulus of 15.7 GPa. Each 1% of volume changes a by 0.34%, b by 0.29% and c by 0.38%.", "The r²SCAN+rVV10 gap changes by −52 meV when squeezed and by +48 meV when stretched, so dE/d ln V is 2.48 eV and dE/dP is −157.7 meV per GPa.", "The least direct gap changes by −51 meV when squeezed and by +47 meV when stretched, so its dE/d ln V is 2.45 eV and its dE/dP is −156.1 meV per GPa."]}, "run_times": {"this_property": ["r²SCAN+rVV10 relaxation in a fixed cell, 6 runs (7 atoms, 160 k-points): from 5 s to 16 s (both of those: 1 step) on 16 vCPUs (Intel Xeon), summing to 69 s.", "r²SCAN+rVV10 single point with band energies, 3 runs (7 atoms, 54 k-points, bands at 50 k-points): 22 to 48 s each on 4 vCPUs (Intel Xeon), summing to 93 s.", "Together these used 25 vCPU-minutes."]}}